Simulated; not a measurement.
{"formula": "Rb2CuPu3O12", "space_group": "P-1", "property": "orbital make-up of the electronic states", "method": {"name": "r²SCAN+U (U = 1 eV on Pu), with Löwdin's projections of the states", "program": "dft", "known_error": "We haven't tested it with a U on an f shell, and without a U another choice of orbitals often changes a share by 10 to 60% of itself, and typically moves a centre by 0.1 eV, or by 0.3 for an early metal's d and 0.7 for a metal's p."}, "notes": ["The DFT code projects the states on free atoms' orbitals, made orthogonal by Löwdin's method, and our own script averages over energy, so counts and shares are approximate.", "A shell's centre is the mean energy of the middle 80% of its filled states, over all its element's atoms, and its marks are the means around their 10% and 90% points. Its count includes its share of the bonds, so a formally empty shell has one too.", "What a shell has below the lowest energy that is counted, as in the 2s bands of N, O and F, is left out, so its count can be short.", "Energies are from the valence-band top, and states are counted down to −12 eV, or −17 for Rb 4p. A shell may have gaps between its marks, so its centre is a mean and needn't be a level. Weight in a distant band can pull a mark far out, and the centre too.", "The U lowers the filled states of the shell that it acts on and raises the empty ones, so these figures depend on its size.", "In reality the 5f states of Pu are much changed by spin–orbit coupling and by correlation, which are left out, so their figures are only a rough guide.", "The shares of the highest filled and the lowest empty state are means over any states that are degenerate with them. Those within 0.3 eV can differ, since a flatter band nearby can outweigh that state.", "The rest of the states lies in shells that aren't named, such as most elements' outer s, or in no orbital, as between the atoms. Most metals' empty p shells aren't projected on, so their neighbours' counts and shares take in part of that weight.", "The d shell of Pu is wide enough to take in part of the neighbours' states, so its weight in the filled states can be too high.", "These states are calculated without spin–orbit coupling, which would split Rb 4p.", "The remaining notes are on the crystal's structure and ground state.", "With spin–orbit coupling a gap in r²SCAN+U is usually too narrow, so it needn't be nearer the real one than the gap without.", "r²SCAN+U can choose the wrong magnetic order, or give one to a crystal that really has none.", "With a U, an order of the f orbitals can distort a crystal far more than it really does."], "caution": "The crystal's structure or ground state is in some doubt; see the notes after the results.", "values": {"filled_shells": {"Rb 4p": {"electrons_per_atom": 6.0, "centre_eV": -9.92, "lower_mark_eV": -10.0, "upper_mark_eV": -9.9}, "Cu 3d": {"electrons_per_atom": 9.1, "centre_eV": -2.32, "lower_mark_eV": -4.8, "upper_mark_eV": -0.7}, "Pu 6d": {"electrons_per_atom": 1.6, "centre_eV": -3.94, "lower_mark_eV": -5.0, "upper_mark_eV": -2.4}, "Pu 5f": {"electrons_per_atom": 4.8, "centre_eV": -2.31, "lower_mark_eV": -4.0, "upper_mark_eV": -0.9}, "O 2p": {"electrons_per_atom": 4.5, "centre_eV": -2.92, "lower_mark_eV": -4.7, "upper_mark_eV": -1.0}}, "shares_within_0.3_eV_of_the_valence_band_top_percent": {"Pu 5f": 48, "O 2p": 42, "Cu 3d": 4, "Pu 6d": 1, "the rest": 4}, "shares_within_0.3_eV_of_the_conduction_band_bottom_percent": {"Pu 5f": 64, "Cu 3d": 16, "O 2p": 15, "Pu 6d": 1, "the rest": 4}, "shares_of_the_highest_filled_state_percent": {"Pu 5f": 48, "O 2p": 43, "Cu 3d": 4, "the rest": 5}, "shares_of_the_lowest_empty_state_percent": {"Pu 5f": 47, "Cu 3d": 35, "O 2p": 11, "the rest": 6}, "other_spins_edge_below_the_valence_band_top_eV": 0.46, "other_spins_edge_above_the_conduction_band_bottom_eV": 0.02, "top_and_bottom_have_opposite_spins": true}, "structure": {"cell": {"a": 7.176, "b": 7.189, "c": 7.679, "alpha": 64.78, "beta": 64.27, "gamma": 65.77}, "sites": [["Rb", "2i", 0.4049, 0.3659, 0.3281], ["Cu", "1a", 0, 0, 0], ["Pu", "1b", 0, 0, 0.5], ["Pu", "1c", 0, 0.5, 0], ["Pu", "1d", 0.5, 0, 0], ["O", "2i", 0.0624, 0.6991, 0.0544], ["O", "2i", 0.0688, 0.0974, 0.6394], ["O", "2i", 0.0753, 0.6563, 0.7166], ["O", "2i", 0.3, 0.9582, 0.9319], ["O", "2i", 0.302, 0.9307, 0.3385], ["O", "2i", 0.3401, 0.316, 0.9568]], "relaxed_in": "r²SCAN+U (U = 1 eV on Pu)", "starting_structure": "a calculated one from the Alexandria database"}, "ground_state": {"method": "r²SCAN+U", "program": "dft", "energy_above_hull_meV_per_atom": 102, "magnetic_order": "ferrimagnetic"}, "notes_on_the_results": {"notes": ["The highest energy at which Rb 4p holds most of the states is −9.83 eV, and the next band begins 3.65 eV above that.", "The remaining notes are on the crystal's structure and ground state.", "The crystal's relaxation began in space group R-3m with 18 atoms in the primitive cell, and didn't keep that symmetry.", "The ground state's moments on plutonium are the spins alone, without the orbital moments that spin–orbit coupling brings. The real moments on plutonium, and their order, may be quite different, or they may vanish.", "The electrons with a U may settle in several states, and this is the lowest that a search found in this cell.", "The crystal has moments on Cu, which has no U, and in our tests on such compounds the gap in r²SCAN+U was typically a third of HSE06's."]}, "run_times": {"this_property": ["r²SCAN+U single point with density of states (18 atoms, 4×4×4 k-mesh, 9×9×9 k-mesh for the density of states, spin-polarised): 5.1 min on 16 vCPUs (Intel Xeon)."]}}